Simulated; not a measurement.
{"formula": "S", "space_group": "C2", "property": "electric field gradients and quadrupole couplings", "method": {"name": "r²SCAN+rVV10", "program": "dft", "known_error": "In our tests on 74 crystals, 83 quadrupole couplings of various elements lay typically 10% from the measured ones, and within 25% four times in five, though small ones can be far off."}, "notes": ["The gradients are for atoms at rest. Vzz is the tensor's principal value of largest size. A coupling is the size of eQVzz/h, for the isotope's tabulated quadrupole moment Q (Stone, IAEA, INDC(NDS)-0833, 2021). A site's number counts its element's sites in the structure's order.", "The remaining notes are on the crystal's structure and ground state.", "Another structure of this formula, a measured one (COD 9011362) in space group Fddd, made of separate S₈ molecules, lies 6 meV per atom below the crystal.", "The gap in r²SCAN+rVV10 is typically 20 to 30% too narrow, by our tests."], "values": {"sites": {"S1": {"Vzz_1e21_V_per_m2": -26.8, "asymmetry": 0.56, "Vzz_axis": "at 88° to its shortest bond (to S)", "isotope": "33S", "quadrupole_coupling_size_MHz": 45.0, "highest_NQR_line_MHz": 23.6}, "S2": {"Vzz_1e21_V_per_m2": -26.3, "asymmetry": 0.57, "Vzz_axis": "at 88° to its shortest bond (to S)", "isotope": "33S", "quadrupole_coupling_size_MHz": 44.1, "highest_NQR_line_MHz": 23.2}, "S3": {"Vzz_1e21_V_per_m2": -26.4, "asymmetry": 0.57, "Vzz_axis": "at 88° to its shortest bond (to S)", "isotope": "33S", "quadrupole_coupling_size_MHz": 44.3, "highest_NQR_line_MHz": 23.3}, "S4": {"Vzz_1e21_V_per_m2": -26.6, "asymmetry": 0.56, "Vzz_axis": "at 88° to its shortest bond (to S)", "isotope": "33S", "quadrupole_coupling_size_MHz": 44.6, "highest_NQR_line_MHz": 23.5}, "S5": {"Vzz_1e21_V_per_m2": -26.5, "asymmetry": 0.57, "Vzz_axis": "at 88° to its shortest bond (to S)", "isotope": "33S", "quadrupole_coupling_size_MHz": 44.4, "highest_NQR_line_MHz": 23.4}, "S6": {"Vzz_1e21_V_per_m2": -26.4, "asymmetry": 0.57, "Vzz_axis": "at 88° to its shortest bond (to S)", "isotope": "33S", "quadrupole_coupling_size_MHz": 44.2, "highest_NQR_line_MHz": 23.3}, "S7": {"Vzz_1e21_V_per_m2": -26.2, "asymmetry": 0.58, "Vzz_axis": "at 88° to its shortest bond (to S)", "isotope": "33S", "quadrupole_coupling_size_MHz": 44.0, "highest_NQR_line_MHz": 23.2}, "S8": {"Vzz_1e21_V_per_m2": -26.4, "asymmetry": 0.57, "Vzz_axis": "at 88° to its shortest bond (to S)", "isotope": "33S", "quadrupole_coupling_size_MHz": 44.3, "highest_NQR_line_MHz": 23.3}, "S9": {"Vzz_1e21_V_per_m2": -26.3, "asymmetry": 0.57, "Vzz_axis": "at 88° to its shortest bond (to S)", "isotope": "33S", "quadrupole_coupling_size_MHz": 44.2, "highest_NQR_line_MHz": 23.2}, "S10": {"Vzz_1e21_V_per_m2": -26.5, "asymmetry": 0.56, "Vzz_axis": "at 88° to its shortest bond (to S)", "isotope": "33S", "quadrupole_coupling_size_MHz": 44.5, "highest_NQR_line_MHz": 23.4}, "S11": {"Vzz_1e21_V_per_m2": -26.2, "asymmetry": 0.57, "Vzz_axis": "at 88° to its shortest bond (to S)", "isotope": "33S", "quadrupole_coupling_size_MHz": 43.9, "highest_NQR_line_MHz": 23.1}, "S12": {"Vzz_1e21_V_per_m2": -26.3, "asymmetry": 0.57, "Vzz_axis": "at 88° to its shortest bond (to S)", "isotope": "33S", "quadrupole_coupling_size_MHz": 44.2, "highest_NQR_line_MHz": 23.3}, "S13": {"Vzz_1e21_V_per_m2": -26.2, "asymmetry": 0.58, "Vzz_axis": "at 88° to its shortest bond (to S)", "isotope": "33S", "quadrupole_coupling_size_MHz": 43.9, "highest_NQR_line_MHz": 23.1}, "S14": {"Vzz_1e21_V_per_m2": -26.5, "asymmetry": 0.56, "Vzz_axis": "at 88° to its shortest bond (to S)", "isotope": "33S", "quadrupole_coupling_size_MHz": 44.4, "highest_NQR_line_MHz": 23.4}, "S15": {"Vzz_1e21_V_per_m2": -26.2, "asymmetry": 0.57, "Vzz_axis": "at 88° to its shortest bond (to S)", "isotope": "33S", "quadrupole_coupling_size_MHz": 43.9, "highest_NQR_line_MHz": 23.1}, "S16": {"Vzz_1e21_V_per_m2": -26.3, "asymmetry": 0.58, "Vzz_axis": "at 88° to its shortest bond (to S)", "isotope": "33S", "quadrupole_coupling_size_MHz": 44.1, "highest_NQR_line_MHz": 23.2}, "S17": {"Vzz_1e21_V_per_m2": -26.6, "asymmetry": 0.57, "Vzz_axis": "at 88° to its shortest bond (to S)", "isotope": "33S", "quadrupole_coupling_size_MHz": 44.6, "highest_NQR_line_MHz": 23.5}, "S18": {"Vzz_1e21_V_per_m2": -26.4, "asymmetry": 0.57, "Vzz_axis": "at 88° to its shortest bond (to S)", "isotope": "33S", "quadrupole_coupling_size_MHz": 44.4, "highest_NQR_line_MHz": 23.3}, "S19": {"Vzz_1e21_V_per_m2": -26.4, "asymmetry": 0.58, "Vzz_axis": "at 88° to its shortest bond (to S)", "isotope": "33S", "quadrupole_coupling_size_MHz": 44.2, "highest_NQR_line_MHz": 23.3}, "S20": {"Vzz_1e21_V_per_m2": -26.8, "asymmetry": 0.56, "Vzz_axis": "at 88° to its shortest bond (to S)", "isotope": "33S", "quadrupole_coupling_size_MHz": 44.9, "highest_NQR_line_MHz": 23.6}, "S21": {"Vzz_1e21_V_per_m2": -26.3, "asymmetry": 0.57, "Vzz_axis": "at 88° to its shortest bond (to S)", "isotope": "33S", "quadrupole_coupling_size_MHz": 44.2, "highest_NQR_line_MHz": 23.3}}}, "structure": {"cell": {"a": 17.251, "b": 9.058, "c": 14.02, "beta": 113.27}, "sites": [["S", "2a", 0, 0, 0], ["S", "2b", 0, 0.2153, 0.5], ["S", "4c", 0.0175, 0.7124, 0.8535], ["S", "4c", 0.0225, 0.5082, 0.661], ["S", "4c", 0.0284, 0.2037, 0.2073], ["S", "4c", 0.0382, 0.0404, 0.3141], ["S", "4c", 0.0473, 0.5605, 0.9722], ["S", "4c", 0.0492, 0.6651, 0.572], ["S", "4c", 0.053, 0.0812, 0.6284], ["S", "4c", 0.0577, 0.607, 0.2817], ["S", "4c", 0.0608, 0.1348, 0.9334], ["S", "4c", 0.1908, 0.4079, 0.8936], ["S", "4c", 0.191, 0.8816, 0.2424], ["S", "4c", 0.1938, 0.9333, 0.5429], ["S", "4c", 0.2007, 0.4597, 0.2012], ["S", "4c", 0.2056, 0.9773, 0.8552], ["S", "4c", 0.2139, 0.3397, 0.6148], ["S", "4c", 0.2192, 0.5025, 0.5147], ["S", "4c", 0.2264, 0.819, 0.9684], ["S", "4c", 0.2381, 0.0285, 0.1666], ["S", "4c", 0.2407, 0.3141, 0.3244]], "relaxed_in": "r²SCAN+rVV10", "starting_structure": "a calculated one from the Materials Project"}, "ground_state": {"method": "r²SCAN+rVV10", "program": "dft", "energy_above_hull_meV_per_atom": 6, "magnetic_order": "none"}, "notes_on_the_results": {"notes": ["By Löwdin's projections, S1's p orbital along the axis of Vzz holds 1.83 electrons, and the two across it 1.13 each on average; S20's p orbital along the axis of Vzz holds 1.83 electrons, and the two across it 1.13 each on average; S4's p orbital along the axis of Vzz holds 1.83 electrons, and the two across it 1.13 each on average. These counts move charge from anions to cations, so they compare only between sites with like neighbours, and to about 0.03 electron. In our tests such counts followed large changes of a gradient, but not always those of about 10%.", "The remaining notes are on the crystal's structure and ground state.", "The crystal's relaxation began in space group P2 with 80 atoms in the primitive cell, and ended within 0.03 Å of the higher symmetry of space group C2."]}, "run_times": {"this_property": ["r²SCAN+rVV10 single point with electric field gradients (40 atoms, 48 k-points): 47 s on 16 vCPUs (AMD EPYC).", "r²SCAN+rVV10 single point (40 atoms, 48 k-points): 50 s on 16 vCPUs (AMD EPYC).", "Together these used 26 vCPU-minutes."]}}